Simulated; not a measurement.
{"formula": "Mg2Sc3TiS8", "space_group": "R-3m", "property": "magnetic ground state among collinear orders", "method": {"name": "r²SCAN", "program": "dft", "known_error": "On insulators without a U in our tests, it told rightly whether a magnet has a net moment or is an antiferromagnet in 124 of 135, missed measured ordered moments by 0.4 μB on average, and gave an order to 9 of 22 that really have none. Its competing phases and elements may have used one too. Put on one zero, their energies agreed within 0.13 meV per atom in nine of ten, but about one magnetic run in fifty ended in another state."}, "notes": ["The moments are spins alone, and a site's is that within a sphere whose radius is about 0.4 of its atom's shortest bond."], "caution": "Some of these results are doubtful; see the notes after them.", "structure": {"cell": {"a": 7.519, "c": 18.199}, "sites": [["Mg", "6c", 0, 0, 0.3752], ["Sc", "9d", 0.5, 0, 0.5], ["Ti", "3a", 0, 0, 0], ["S", "6c", 0, 0, 0.242], ["S", "18h", 0.1547, 0.8453, 0.0833]], "relaxed_in": "r²SCAN", "starting_structure": "a calculated one from the Materials Project"}, "values": {"magnetic_order": "ferromagnetic", "kind_of_order_is_decided_in_this_method": false, "net_moment_μB_per_formula_unit": 1.0, "magnetisation_T": 0.039, "site_moments_μB": {"Ti": 0.78}, "list_of_orders": [{"order": "parallel spins", "energy_meV_per_magnetic_atom": 0}, {"order": "spins opposed in 1/3 of the Ti–Ti pairs at 7.46 Å", "energy_meV_per_magnetic_atom": 0.0}, {"order": "spins opposed in 2/3 of the Ti–Ti pairs at 7.46 Å", "energy_meV_per_magnetic_atom": 1.8}, {"order": "spins opposed in all of the Ti–Ti pairs at 7.46 Å", "energy_meV_per_magnetic_atom": 4.2}]}, "ground_state": {"method": "r²SCAN", "program": "dft", "energy_above_hull_meV_per_atom": 23}, "notes_on_the_results": {"notes": ["By their coarse meshes of k-points, the list's energies can be several meV off.", "The magnetic order is undecided, since the lowest states are too close to rank with confidence. One of them has opposed spins and no net moment, and the values are for another.", "This is the lowest state found from five collinear starts. The list's distances and energies, per Ti, are from rougher runs with fewer k-points, on the structure relaxed from parallel spins. With the full k-points, and relaxed only where that promised a gain, the best other state lies 0.1 meV per Ti higher. The gap depends on the order: in r²SCAN and on the same k-points, another state, with opposed spins and no net moment, has a gap that is 0.11 eV wider. The list leaves out the state without moments, which lies at +306.", "Calculated moments can open a gap as narrow as this crystal's in one that is really a metal, as r²SCAN's do in TaSe₂, though a real gap may also be wider."]}}